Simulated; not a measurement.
{"title": "Co-reactant's ligand exchange, on β-Si₃N₄(0001) with 6.0 NH₂ and 6.0 NH per nm²: first GaMe₃ binds at N–H and loses Me as CH₄; and in this step NH₃ replaces the grafted group's Me with NH₂, releasing CH₄, helped by one NH₃ from the gas, which passes the proton on", "sort": "co-reactant's ligand exchange", "process": "Steps of this sort occur in a co-reactant's half-cycle of atomic layer deposition. These molecules and this surface are one of many combinations that were calculated for comparison, and need not be a working process.", "equation": "N–GaMe₂* + NH₃ + NH₃ → N–GaMe(NH₂)* + CH₄ + NH₃", "notation": "A star marks what is bound to the surface. The atoms before a grafted atom count the surface's hydrogens that its ligands have taken, and it may be bonded to more. Me is methyl. Energies from the gas include the helping molecule's own adsorption.", "surface": "β-Si₃N₄(0001) with 6.0 NH₂ and 6.0 NH per nm², carrying the product of N–H* + GaMe₃ → N–GaMe₂* + CH₄. Its Ga atom is bonded to one N and one NH₂ of the face's own", "molecules": ["GaMe₃, trimethylgallium (TMGa)", "NH₃, ammonia", "CH₄, methane"], "series": [{"series": "on several surfaces: first GaMe₃ binds at X–H and loses Me as CH₄; and in this step NH₃ replaces the grafted group's Me with NH₂, releasing CH₄, helped by one NH₃ from the gas, which passes the proton on", "what_changes": "the surface", "here": "β-Si₃N₄(0001) with 6.0 NH₂ and 6.0 NH per nm²"}, {"series": "on β-Si₃N₄(0001) with 6.0 NH₂ and 6.0 NH per nm²: first MMe₃ binds at N–H and loses Me as CH₄; and in this step NH₃ replaces the grafted group's Me with NH₂, releasing CH₄, helped by one NH₃ from the gas, which passes the proton on", "what_changes": "the central atom M", "here": "Ga"}, {"series": "on β-Si₃N₄(0001) with 6.0 NH₂ and 6.0 NH per nm²: first GaL₃ binds at N–H and loses L as HL; and in this step NH₃ replaces the grafted group's L with NH₂, releasing HL, helped by one NH₃ from the gas, which passes the proton on", "what_changes": "the ligand L", "here": "Me"}, {"series": "on β-Si₃N₄(0001) with 6.0 NH₂ and 6.0 NH per nm²: first GaMe₃ binds at N–H and loses Me as CH₄; and in this step NH₃ replaces the grafted group's Me with NH₂, releasing CH₄, with or without a helper, whose own adsorption counts in energies from the gas", "what_changes": "the helping molecule", "here": "one NH₃ from the gas, which passes the proton on"}], "method": {"slab": "The slab was cut from the bulk crystal, with five atomic planes. Its lowest layers are held at the bulk's places, and their cut bonds are capped with H. Its top was annealed with the learned potential PET-MAD-S 1.6, and r²SCAN+rVV10 then chose among several forms. The cell has r²SCAN+rVV10's own lattice constants. The crystal's own narrow channels run straight through the slab, to its held back. For this record DFT relaxed all but the 60 held atoms of the slab's 167 (GaSi₄₅C₂H₅₀N₆₉), in a periodic cell of 13.16 by 13.16 Å at 120° (1.50 nm²) that is 27.5 Å high. Any DFT that went into making the slab beforehand, as for its lattice constants, was done in our DFT code, another plane-wave PAW code.", "dft": "Plane-wave PAW DFT in VASP 6.6.1, with a cutoff of 500 eV, the Γ point alone, Gaussian smearing of 0.01 eV and a dipole correction. Each gas is one molecule in a box, at the same cutoff. The PAW datasets are VASP's C_GW_new, Ga_d, H_GW, N_GW_new and Si, whose projectors are applied in real space on slabs. Structures were converged on r²SCAN+rVV10's own forces, to 0.03 eV/Å unless a doubt says otherwise, by our optimiser, in which a learned potential only chooses the next point. Each energy is then a single point from a fresh start, with its total moment held at a whole number. Where a closed shell on a slab had orbitals that polarise easily, or a narrow gap, a start with opposed moments was tried too, and a triplet if that won, if the gap was narrow or, in r²SCAN+rVV10, if one atom had filled and empty levels close together. A molecule with a small gap was tried at other total moments. Other methods began from r²SCAN+rVV10's moments, and on a slab kept an open shell's total. The lowest state is given, and that search can miss a lower one. The values in HSE06-D3(BJ), rev-vdW-DF2 and RPBE are such single points on r²SCAN+rVV10's structures, and not those methods' own minima or saddles. RPBE has no dispersion term, so can put a state that dispersion binds, as it does a large adsorbed molecule, far too high. Short launches in RPBE start each run, seed its spins, and print the charges of r²SCAN+rVV10's orbitals, which they then hold still. Their energies and forces, of which VASP can warn, aren't used.", "search": "Paths were searched with the potential PET-MAD (PET-MAD-S 1.6, learned from r²SCAN without spin), with D3(BJ) added. From 2 choices of reacting atoms it relaxed 263 poses with the bonds half made, tried to climb from 34 of them to saddles, and drove the bonds from 20 other starts, and found 38 paths, repeats included. A second learned potential made 158 further searches for saddles and relaxed 200 poses of the adsorbed gas. 8 of the lowest paths were then tried in DFT. The record gives one that runs downhill from the gas if there is one, and otherwise the lowest, preferring those without side reactions. Each saddle has a negative curvature in DFT, and was followed down on both sides. A lower path, or another reaction altogether, may exist. Any barrier between the gas and the path's start wasn't searched for in DFT.", "clusters": "A value “on a cluster” is the slab's in HSE06-D3(BJ), plus the named method's less HSE06-D3(BJ)'s on C2H22GaN5Si3, which is cut from each structure around the reacting atoms, with H on its 8 cut bonds. A gas is its own cluster. Those runs are PySCF's, all-electron and scalar-relativistic (X2C), with density fitting and no counterpoise correction. The functionals are in x2c-TZVPPall with added diffuse functions, and the VV10 and rVV10 terms are evaluated on densities that were converged without them. Whatever the cluster leaves out, such as most of a molecule's binding by dispersion, stays the hybrid's. As a test of the cut, the change from r²SCAN+rVV10 to HSE06-D3(BJ) in the barrier differs by 0.03 eV between cluster and slab, or 2% of that value. In six other cases, ωB97M-V's values on a cluster lay a mean 0.07 eV (6%) from its values on the whole slab in our DFT code, mostly binding more, and 0.19 eV (25%) for one adsorption.", "zero_point_terms": "They are harmonic, from the vibrations of 17 atoms at and around the reacting bonds, with all the others held. Each is for r²SCAN+rVV10's own states, and needn't suit a method whose value is between others. DFT's are from central differences of 0.03 Å, which soften the turning of an X–H, so that a free H₂'s or HF's reads up to about 200i cm⁻¹. "}, "known_errors": ["This sort of step missed our check against measurements. Against 4 measured apparent activation energies, of silanes with silica's OH and of water with Al–CH₃, with zero-point terms added, r²SCAN+rVV10 was off by 0.27 eV on average (31% of their mean size), and too low in 2. On the same structures the error was 0.26 eV (30%) in HSE06-D3(BJ), 0.28 eV (33%) in rev-vdW-DF2, 0.48 eV (56%) in RPBE. Of 5 differences over 0.3 eV between those cases, r²SCAN+rVV10 had the right sign in 3, and was off by 0.45 eV (55%) on average. One reference was measured in supercritical CO₂, and one is our slope through two measured rates. No barrier of a metal precursor, or on a nitride, was checked. As a rough test of energies, one molecule's ligand exchanges in r²SCAN+rVV10 released this share of a whole cycle's measured heat, which includes the film's condensation: 72% for Al₂O₃. These checks, and any counts of repeated searches, are from calculations in our DFT code, another code. On our DFT code's structures for 81 cases, VASP's barriers and energies differed from that code's by a mean 0.016 eV in r²SCAN+rVV10 (1.4% of their mean size), by 0.009 eV or less in HSE06-D3(BJ) and RPBE (under 1%), and by 0.031 eV in rev-vdW-DF2 (3%). In the 38 quickest of 64 cases that were repeated whole, r²SCAN+rVV10's values differed by a median 0.013 eV (1%). But three of those searches ended with another path or site, and had values up to fourfold, or 1.5 eV, apart.", "In 97 random steps of this kind, searched with one potential, a second search with twice the tries found a path more than 0.1 eV lower, or one with no barrier, in 16, where barriers averaged 0.9 eV. Three slower ones hadn't ended, and neither search can find a mechanism that wasn't among its routes.", "In our DFT code, a finer k-mesh moved barriers and reaction energies by under 0.01 eV on average (under 1%), and by 0.17 eV at most.", "Energies are electronic ones, extrapolated to no smearing, with no zero-point, thermal or entropy terms and no spin–orbit coupling. They hold for this slab and coverage, and the slab's size wasn't varied for this case."], "doubts": ["Some of these results are doubtful; see the notes after them."], "reacting_bonds": {"site_and_mechanism": "at the grafted Ga, with NH₃ passing the proton on", "bonds_to_form": ["H169–N172", "H173–C164", "Ga159–N168"], "bonds_to_break": ["N172–H173", "N168–H169", "Ga159–C164"]}, "outcome": "One saddle was found on the path.", "values": [{"quantity": "barrier", "definition": "The energy of the saddle less that of the adsorbed complex. The path itself starts 0.04 eV above the latter, and no barrier between those two was calculated.", "eV": {"r²SCAN+rVV10": 1.72, "HSE06-D3(BJ)": 1.78, "rev-vdW-DF2": 1.55, "RPBE": 1.4, "ωB97M-V on a cluster": 1.94}, "agreement": "The slab's 3 methods with dispersion span 0.23 eV, or 13% of r²SCAN+rVV10's value.", "zero_point_term_to_add_eV": {"r²SCAN+rVV10": -0.11}}, {"quantity": "saddle's energy from the gas", "definition": "The energy of the saddle less that of the reactants apart. It's negative where the saddle lies below the gas's level.", "eV": {"r²SCAN+rVV10": 0.85, "HSE06-D3(BJ)": 0.94, "rev-vdW-DF2": 0.75, "RPBE": 1.2, "ωB97M-V on a cluster": 1.16}, "agreement": "The slab's 3 methods with dispersion agree on the sign, and span 0.19 eV, or 22% of r²SCAN+rVV10's value. RPBE, without dispersion, has the same sign as r²SCAN+rVV10.", "zero_point_term_to_add_eV": {"r²SCAN+rVV10": 0.02}}, {"quantity": "reverse barrier", "definition": "The energy of the saddle less that of the path's end.", "eV": {"r²SCAN+rVV10": 1.76, "HSE06-D3(BJ)": 1.83, "rev-vdW-DF2": 1.73, "RPBE": 1.91, "ωB97M-V on a cluster": 1.95}, "agreement": "The slab's 3 methods with dispersion span 0.10 eV, or 6% of r²SCAN+rVV10's value.", "zero_point_term_to_add_eV": {"r²SCAN+rVV10": -0.07}}, {"quantity": "adsorption energy", "definition": "The energy of the adsorbed complex less that of the reactants apart. It's negative where the gas binds, before it reacts. Only places near the reacting sites were searched.", "eV": {"r²SCAN+rVV10": -0.86, "HSE06-D3(BJ)": -0.85, "rev-vdW-DF2": -0.8, "RPBE": -0.2, "ωB97M-V on a cluster": -0.78}, "agreement": "The slab's 3 methods with dispersion agree on the sign, and span 0.06 eV, or 7% of r²SCAN+rVV10's value. RPBE, without dispersion, has the same sign as r²SCAN+rVV10.", "zero_point_term_to_add_eV": {"r²SCAN+rVV10": 0.13}}, {"quantity": "reaction energy", "definition": "The energy of the products apart less that of the reactants apart. It's negative where the step releases energy. The surface after was relaxed from this path's end, and may not be in its lowest form.", "eV": {"r²SCAN+rVV10": -0.47, "HSE06-D3(BJ)": -0.46, "rev-vdW-DF2": -0.61, "RPBE": -1.16, "ωB97M-V on a cluster": -0.46}, "agreement": "The slab's 3 methods with dispersion agree on the sign, and span 0.15 eV, or 32% of r²SCAN+rVV10's value. RPBE, without dispersion, has the same sign as r²SCAN+rVV10.", "zero_point_term_to_add_eV": {"r²SCAN+rVV10": -0.05}}, {"quantity": "reaction energy to the lowest product found", "definition": "The same equation's energy, to the lowest product of a separate search over sites and conformers, which a learned potential proposed and DFT relaxed. No path to that product was calculated. This case's series take this value. Its route or site, before it relaxed: at the grafted Ga, with NH₃ passing the proton on. In it Ga159 is bonded to N168, N101, C160 and N133; N168 is bonded to H170, H171 and Ga159. It's the lower of the two in r²SCAN+rVV10, but in RPBE the product of the plain reaction energy lies lower.", "eV": {"r²SCAN+rVV10": -0.89, "HSE06-D3(BJ)": -0.85, "rev-vdW-DF2": -0.85, "RPBE": -0.82}, "agreement": "The slab's 3 methods with dispersion agree on the sign, and span 0.04 eV, or 4% of r²SCAN+rVV10's value. RPBE, without dispersion, has the same sign as r²SCAN+rVV10."}, {"quantity": "reaction energy before anything leaves", "definition": "The energy of the path's end less that of the reactants apart.", "eV": {"r²SCAN+rVV10": -0.9, "HSE06-D3(BJ)": -0.89, "rev-vdW-DF2": -0.98, "RPBE": -0.71, "ωB97M-V on a cluster": -0.79}, "agreement": "The slab's 3 methods with dispersion agree on the sign, and span 0.09 eV, or 10% of r²SCAN+rVV10's value. RPBE, without dispersion, has the same sign as r²SCAN+rVV10.", "zero_point_term_to_add_eV": {"r²SCAN+rVV10": 0.1}}, {"quantity": "desorption energy of what leaves", "definition": "The energy of the products apart less that of the path's end. It includes the surface's relaxation afterwards, and no barrier to it was searched for.", "eV": {"r²SCAN+rVV10": 0.43, "HSE06-D3(BJ)": 0.43, "rev-vdW-DF2": 0.37, "RPBE": -0.45, "ωB97M-V on a cluster": 0.32}, "agreement": "The slab's 3 methods with dispersion agree on the sign, and span 0.06 eV, or 14% of r²SCAN+rVV10's value. RPBE, without dispersion, has the opposite sign to r²SCAN+rVV10.", "zero_point_term_to_add_eV": {"r²SCAN+rVV10": -0.15}}], "rate_constants": {"about": "log₁₀ of rates in s⁻¹ over one saddle at one site, by harmonic transition-state theory. Each takes its method's energies, and r²SCAN+rVV10's quantum vibrations of the atoms that the zero-point terms cover, with those under 50 cm⁻¹ raised to that. The spread is that of the methods with dispersion. It isn't the whole error, since tunnelling, other paths, anharmonic motion and the other atoms' entropy are left out. None is given where a barrier is too low for the theory, or from a molecule that the method binds by under 3kT. They haven't been checked against measurements, and aren't rates of growth or etching.", "tables": [{"of": "From the adsorbed complex over the saddle. The molecule can desorb instead, so this doesn't rank gases by how readily they react.", "rates": [{"celsius": 100, "log10_per_second": {"r²SCAN+rVV10": -10.5, "HSE06-D3(BJ)": -11.4, "rev-vdW-DF2": -8.2, "RPBE": null, "ωB97M-V on a cluster": -13.5}, "spread_in_decades": 5.3}, {"celsius": 200, "log10_per_second": {"r²SCAN+rVV10": -6.0, "HSE06-D3(BJ)": -6.7, "rev-vdW-DF2": -4.2, "RPBE": null, "ωB97M-V on a cluster": -8.4}, "spread_in_decades": 4.2}, {"celsius": 300, "log10_per_second": {"r²SCAN+rVV10": -3.1, "HSE06-D3(BJ)": -3.7, "rev-vdW-DF2": -1.6, "RPBE": null, "ωB97M-V on a cluster": -5.1}, "spread_in_decades": 3.5}, {"celsius": 400, "log10_per_second": {"r²SCAN+rVV10": -1.0, "HSE06-D3(BJ)": -1.5, "rev-vdW-DF2": 0.2, "RPBE": null, "ωB97M-V on a cluster": -2.7}, "spread_in_decades": 2.9}]}, {"of": "Backwards from the path's end over the saddle. The molecule can desorb instead, so this doesn't rank gases by how readily they react.", "rates": [{"celsius": 100, "log10_per_second": {"r²SCAN+rVV10": -12.1, "HSE06-D3(BJ)": -13.1, "rev-vdW-DF2": -11.8, "RPBE": null, "ωB97M-V on a cluster": -14.7}, "spread_in_decades": 2.9}, {"celsius": 200, "log10_per_second": {"r²SCAN+rVV10": -7.4, "HSE06-D3(BJ)": -8.2, "rev-vdW-DF2": -7.1, "RPBE": null, "ωB97M-V on a cluster": -9.4}, "spread_in_decades": 2.3}, {"celsius": 300, "log10_per_second": {"r²SCAN+rVV10": -4.4, "HSE06-D3(BJ)": -5.0, "rev-vdW-DF2": -4.1, "RPBE": null, "ωB97M-V on a cluster": -6.0}, "spread_in_decades": 1.9}, {"celsius": 400, "log10_per_second": {"r²SCAN+rVV10": -2.2, "HSE06-D3(BJ)": -2.7, "rev-vdW-DF2": -2.0, "RPBE": null, "ωB97M-V on a cluster": null}}]}]}, "notes": ["HSE06-D3(BJ)'s exact exchange is on VASP's coarser grid (PRECFOCK = Fast). "], "states": {"about": "All of these are r²SCAN+rVV10's, unless a key names another method. An atom's number is its place in the cell, and a bonded neighbour is any atom within about 1.3 times the sum of the covalent radii, which at a saddle can be a mere contact. Energies count from the surface before the step, with any arriving gas far away. An imaginary wavenumber is from DFT's curvature along a direction that the optimiser's model gave, so its size is roughly a lower limit. Stiff vibrations are the harmonic ones above 1300 cm⁻¹, of the atoms around the reacting bonds alone. A slab's gap and edges are those of the whole thin slab at its k-points, surface states and underside included, so they aren't the material's own. Where a molecule has no bound empty level, its LUMO is a state of its box. The dipole is the whole cell's, and is positive where its positive end is on top. Bader's charges are from VASP's smooth valence density, in basins that critic2 found, and in tests lay up to 0.23 e from those of our DFT code (about 6% of Si's, and 10% of H's). ", "in_order": [{"state": "the surface before the step", "is": "a minimum", "lengths_Å": {"Ga159–C164": 1.98}, "stiff_vibrations_per_cm": [1435, 1456, 3007, 3071, 3177, 3252], "bonded_neighbours_Å": {"Ga159": "N101 1.97, N133 2.07, C164 1.98, C160 2.01", "C164": "H167 1.08, H166 1.10, H165 1.10, Ga159 1.98"}, "bader_charges_e": {"Ga159": 1.43, "C164": -0.3}, "gap_eV": {"r²SCAN+rVV10": 3.83, "HSE06-D3(BJ)": 4.33}, "band_edges_from_the_vacuum_eV": {"r²SCAN+rVV10": {"highest_filled": -4.62, "lowest_empty": -0.79}, "HSE06-D3(BJ)": {"highest_filled": -5.23, "lowest_empty": -0.9}}, "dipole_e_Å": 0.44}, {"state": "the first arriving gas", "is": "a molecule of NH₃", "lengths_Å": {"N168–H169": 1.01}, "stiff_vibrations_per_cm": [1663, 1665, 3449, 3570, 3574], "bonded_neighbours_Å": {"N168": "H170 1.01, H169 1.01, H171 1.01", "H169": "N168 1.01"}, "bader_charges_e": {"N168": -1.23, "H169": 0.41}, "homo_lumo_gap_eV": {"r²SCAN+rVV10": 6.21, "HSE06-D3(BJ)": 6.75}}, {"state": "the second arriving gas", "is": "a molecule of NH₃", "lengths_Å": {"N172–H173": 1.01}, "stiff_vibrations_per_cm": [1663, 1665, 3449, 3570, 3574], "bonded_neighbours_Å": {"N172": "H174 1.01, H173 1.01, H175 1.01", "H173": "N172 1.01"}, "bader_charges_e": {"N172": -1.23, "H173": 0.41}, "homo_lumo_gap_eV": {"r²SCAN+rVV10": 6.21, "HSE06-D3(BJ)": 6.75}}, {"state": "the adsorbed complex", "is": "a minimum off the path, the lowest that was found with the gas whole, which may lie at another site", "energy_eV": -0.86, "lengths_Å": {"H169–N172": 2.04, "N172–H173": 1.02, "N168–H169": 1.03, "N168–H136": 1.95, "H174–N151": 2.26}, "bonded_neighbours_Å": {"H136": "N133 1.04", "N151": "H154 1.01, H157 1.02, Si92 1.74", "N168": "H170 1.02, H171 1.02, H169 1.03", "H169": "N168 1.03", "N172": "H173 1.02, H175 1.02, H174 1.02", "H173": "N172 1.02", "H174": "N172 1.02"}, "bader_charges_e": {"H136": 0.52, "N151": -1.65, "N168": -1.3, "H169": 0.49, "N172": -1.26, "H173": 0.4, "H174": 0.44, "sum over the atoms from the gas": 0.02}, "gap_eV": {"r²SCAN+rVV10": 3.7, "HSE06-D3(BJ)": 4.18}, "dipole_e_Å": 0.54}, {"state": "the path's start", "is": "a minimum", "energy_eV": -0.82, "lengths_Å": {"H169–N172": 1.97, "H173–C164": 3.05, "Ga159–N168": 2.07, "N172–H173": 1.02, "N168–H169": 1.04, "Ga159–C164": 1.97}, "other_bonds_since_the_reactants": "N101–Ga159 parted"}, {"state": "the saddle", "is": "a saddle", "energy_eV": 0.85, "lengths_Å": {"H169–N172": 1.03, "H173–C164": 1.36, "Ga159–N168": 1.89, "N172–H173": 1.4, "N168–H169": 2.08, "Ga159–C164": 2.25}, "angles_deg": {"H173–N172–H169": 101, "N168–H169–N172": 132, "N172–H173–C164": 166, "Ga159–C164–H173": 71, "H169–N168–Ga159": 93, "C164–Ga159–N168": 110}, "imaginary_wavenumber_per_cm": 1101, "bonded_neighbours_Å": {"Ga159": "N168 1.89, N133 1.96, C160 1.96, C164 2.25", "C164": "H165 1.09, H166 1.10, H167 1.10, H173 1.36, Ga159 2.25", "N168": "H170 1.02, H171 1.03, Ga159 1.89", "H169": "N172 1.03", "N172": "H174 1.01, H169 1.03, H175 1.03", "H173": "C164 1.36"}, "bader_charges_e": {"Ga159": 1.5, "C164": -0.4, "N168": -1.39, "H169": 0.52, "N172": -1.31, "H173": 0.38}, "gap_eV": {"r²SCAN+rVV10": 3.34, "HSE06-D3(BJ)": 3.75}, "dipole_e_Å": 0.94, "other_bonds_since_the_reactants": "N101–Ga159 parted"}, {"state": "the path's end", "is": "a minimum", "energy_eV": -0.9, "lengths_Å": {"H169–N172": 1.03, "H173–C164": 1.09, "Ga159–N168": 1.87, "N172–H173": 6.61, "N168–H169": 3.1, "Ga159–C164": 6.43}, "bonded_neighbours_Å": {"Ga159": "N168 1.87, N133 1.95, N172 2.09, C160 1.96", "C164": "H166 1.09, H165 1.09, H167 1.09, H173 1.09", "N168": "H170 1.01, H171 1.01, Ga159 1.87", "H169": "N172 1.03", "N172": "H174 1.02, H169 1.03, H175 1.03, Ga159 2.09", "H173": "C164 1.09"}, "bader_charges_e": {"Ga159": 1.55, "C164": 0.02, "N168": -1.4, "H169": 0.48, "N172": -1.34, "H173": -0.03}, "gap_eV": {"r²SCAN+rVV10": 3.45, "HSE06-D3(BJ)": 3.88}, "dipole_e_Å": 0.77, "other_bonds_since_the_reactants": "Ga159–N172 formed, and N101–Ga159 parted"}, {"state": "the surface after the step", "is": "a minimum", "lengths_Å": {"Ga159–N168": 1.82}, "stiff_vibrations_per_cm": [1546, 3410, 3547, 3657], "bonded_neighbours_Å": {"Ga159": "N168 1.82, N133 1.83, C160 1.95", "N168": "H170 1.01, H171 1.01, Ga159 1.82"}, "bader_charges_e": {"Ga159": 1.48, "N168": -1.44}, "gap_eV": {"r²SCAN+rVV10": 3.58, "HSE06-D3(BJ)": 4.06}, "band_edges_from_the_vacuum_eV": {"r²SCAN+rVV10": {"highest_filled": -4.31, "lowest_empty": -0.73}, "HSE06-D3(BJ)": {"highest_filled": -4.92, "lowest_empty": -0.86}}, "dipole_e_Å": 0.7, "other_bonds_since_the_reactants": "N101–H139 formed, and N101–Ga159 and N133–H139 parted"}, {"state": "the first leaving gas", "is": "a molecule of CH₄", "lengths_Å": {"H173–C164": 1.09}, "bonded_neighbours_Å": {"C164": "H166 1.09, H173 1.09, H165 1.09, H167 1.09", "H173": "C164 1.09"}, "bader_charges_e": {"C164": 0.2, "H173": -0.04}, "homo_lumo_gap_eV": {"r²SCAN+rVV10": 9.69, "HSE06-D3(BJ)": 10.15}}, {"state": "the second leaving gas", "is": "a molecule of NH₃", "lengths_Å": {"H169–N172": 1.01}, "stiff_vibrations_per_cm": [1662, 1665, 3448, 3568, 3573], "bonded_neighbours_Å": {"H169": "N172 1.01", "N172": "H169 1.01, H174 1.01, H175 1.01"}, "bader_charges_e": {"H169": 0.41, "N172": -1.22}, "homo_lumo_gap_eV": {"r²SCAN+rVV10": 6.21, "HSE06-D3(BJ)": 6.75}}]}, "structures": {"about": "Positions in Å of the reacting groups and the atoms that hold them, with the vacuum along +z. The slab is periodic in its plane, so two bonded atoms may be printed a cell apart. The minima and saddles are r²SCAN+rVV10's.", "the path's start": "N133 2.21 8.92 14.32; Ga159 1.88 9.12 16.25; C160 0.03 9.51 16.81; C164 3.43 10.02 17.07; H165 3.67 9.59 18.05; H166 3.22 11.08 17.24; H167 4.31 9.96 16.43; N168 2.16 7.09 16.56; H169 3.18 6.91 16.48; H170 1.87 6.79 17.48; H171 1.64 6.51 15.88; N172 5.13 7.11 16.60; H173 5.40 7.71 17.37; H174 5.67 6.25 16.70; H175 5.50 7.57 15.76", "the saddle": "N133 2.18 8.90 14.32; Ga159 1.64 8.90 16.21; C160 0.08 9.93 16.80; C164 3.29 10.16 17.07; H165 3.11 10.13 18.14; H166 2.65 10.94 16.63; H167 4.30 10.56 16.92; N168 1.91 7.08 16.64; H169 3.94 7.16 16.19; H170 1.54 6.83 17.55; H171 1.41 6.49 15.96; N172 4.64 7.90 16.32; H173 3.83 9.00 16.61; H174 5.21 7.66 17.13; H175 5.27 8.02 15.51", "the path's end": "N133 2.34 8.91 14.24; Ga159 2.57 8.83 16.18; C160 3.06 10.44 17.17; C164 5.61 14.44 16.96; H165 5.12 13.73 17.63; H166 4.91 14.78 16.21; H167 5.99 15.29 17.53; N168 1.42 7.52 16.84; H169 4.11 6.82 15.46; H170 0.85 7.78 17.64; H171 0.80 7.11 16.15; N172 4.31 7.70 15.96; H173 6.44 13.94 16.46; H174 4.68 7.43 16.87; H175 5.09 8.14 15.43"}, "notes_on_the_results": {"doubts": ["By the surface after the step, N133–H139 parted too. The equation doesn't show that, and the energies include it."]}, "run_times": ["search for the lowest product with the learned potential PET-MAD and D3(BJ), 2 runs (172 to 175 atoms): 631 to 1,481 s each on 16 vCPUs (AMD EPYC).", "first guesses at the step's saddles with the learned potential PET-MAD and D3(BJ), 2 runs (172 to 175 atoms): 643 to 1,197 s each on 16 vCPUs (AMD EPYC, Intel Xeon).", "relaxations with a learned potential, and not DFT, 3 runs (166 to 175 atoms): 37 to 59 s each on one shared H100.", "checks of the proposed structures with the learned potential PET-MAD and D3(BJ), 3 runs (172 to 175 atoms): 59 to 543 s each on 8 vCPUs (AMD EPYC).", "search for the step's paths with the learned potential PET-MAD and D3(BJ) (175 atoms): 13,069 s on 16 vCPUs (AMD EPYC).", "searches for saddles and their ends with a learned potential, and not DFT, 3 runs (175 atoms): 20 to 789 s each on one shared H100.", "single points of a molecule or a capped cluster in HSE06-D3(BJ), ωB97M-V, r²SCAN+rVV10, in a triple-zeta basis, in PySCF, 5 runs (4 to 25 atoms): 7 to 214 s each on 8 vCPUs (AMD EPYC, Intel Xeon).", "single points of a molecule or a capped cluster in HSE06-D3(BJ), ωB97M-V, r²SCAN+rVV10, in a triple-zeta basis, in PySCF, 3 runs (33 atoms): 222 to 288 s each on 16 vCPUs (AMD EPYC, Intel Xeon)."]}